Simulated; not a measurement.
{"formula": "Y4Sb3", "space_group": "I-43d", "property": "relaxed structure and formation energy", "method": {"name": "r²SCAN+rVV10", "program": "dft", "known_error": "On compounds with a large volume per atom in our tests, it missed measured formation enthalpies by 0.06 eV per atom and volumes by 1.7% on average. Its competing phases and elements may have used one too. Put on one zero, their energies agreed within 0.13 meV per atom in nine of ten, but about one magnetic run in fifty ended in another state."}, "notes": ["A learned potential took the relaxation's first steps, and DFT finished it. No distortion of lower symmetry was looked for, except any that an order of spins or orbitals brings, so the crystal may be unstable against one.", "The values with spin–orbit coupling rest on a further run, with no atom moved and the spins started along c. All the others leave it out.", "The hull is built from a list of measured and predicted phases of these elements, in the same method. Most of those were relaxed by a learned potential and then loosely by DFT, which in a few left the potential's cell as it was.", "In our tests the cohesive energies of 22 transition metals missed by 0.4 eV per atom on average, and a compound carries its elements' errors in proportion.", "The states at the Fermi level are averaged over about 0.1 eV.", "Our list of phases has no other structure of this formula, so none was compared."], "caution": "Some of these results are doubtful; see the notes after them.", "values": {"formation_energy_eV_per_atom": -1.207, "energy_above_hull_meV_per_atom": 34, "cohesive_energy_eV_per_atom": 4.89, "band_gap_eV": 0.0, "states_at_fermi_level_per_eV_per_atom": 0.62, "unenhanced_sommerfeld_coefficient_mJ_per_K2_per_mol_of_atoms": 1.46, "density_g_per_cm3": 6.17, "volume_Å3_per_atom": 27.72, "magnetic_order": "ferromagnetic", "kind_of_order_is_decided_in_this_method": true, "net_moment_μB_per_formula_unit": 2.6, "formation_energy_with_spin_orbit_eV_per_atom": -1.207, "band_gap_with_spin_orbit_eV": 0.0, "states_at_fermi_level_with_spin_orbit_per_eV_per_atom": 0.62, "dimensions_of_bonding": 3, "is_polar": false, "nearest_neighbours_Å": {"Y–Sb": 3.08}, "neighbours": {"Y": "6 Sb (3 at 3.08 and 3 at 3.29 Å) and 3 Y at 3.52 Å", "Sb": "8 Y (4 at 3.08 and 4 at 3.29 Å)"}, "lowest_mixture_of_other_formulas": [{"formula": "Y5Sb3", "space_group": "P6_3/mcm", "share_of_atoms": 0.571, "formation_energy_eV_per_atom": -1.117, "structure_is_from": "the Materials Project"}, {"formula": "YSb", "space_group": "Fm-3m", "share_of_atoms": 0.429, "formation_energy_eV_per_atom": -1.405, "structure_is_from": "the Materials Project"}], "energy_above_that_mixture_meV_per_atom": 34}, "measured": ["Measured: volume 26.47 Å³/atom (diffraction)."], "structure": {"cell": {"a": 9.19}, "sites": [["Y", "16c", 0.0724, 0.0724, 0.0724], ["Sb", "12a", 0.375, 0, 0.25]], "relaxed_in": "r²SCAN+rVV10", "before_relaxation": {"source": "a calculated one from the Materials Project", "space_group": "I-43d", "cell": {"a": 9.204}, "sites": [["Y", "16c", 0.0718, 0.0718, 0.0718], ["Sb", "12a", 0.375, 0, 0.25]]}}, "notes_on_the_results": {"notes": ["The formation energy is relative to hcp Y (ferromagnetic in r²SCAN+rVV10, unlike the real metal; the moments lower it by about 40 meV per atom) and rhombohedral Sb.", "The relaxed crystal is itself among the listed phases, one from the Materials Project, and the Materials Project or the COD lists a sample in its space group.", "DFT often gives a metal weak moments that the real one lacks, so this one's may not be real."]}, "run_times": {"relaxation_and_ground_state": ["The learned potential PET-MAD, first guess at the structure, which DFT may not use (14 atoms): 8 s on 4 vCPUs (AMD EPYC).", "r²SCAN+rVV10 single point, 5 runs (14 atoms): from 12 s (5×5×5 k-mesh, light settings) to 39 s (128 k-points, spin-polarised, light settings) on 4 vCPUs (AMD EPYC), summing to 2.7 min.", "r²SCAN+rVV10 single point, 6 runs: from 10 s (14 atoms, 7×7×7 k-mesh) to 64 s (28 atoms, 64 k-points, spin-polarised, light settings) on 16 vCPUs (AMD EPYC), summing to 3.0 min.", "r²SCAN+rVV10 relaxation, 2 runs (14 atoms, 5×5×5 k-mesh): 11 s (4 steps) and 23 s (spin-polarised, 3 steps) on 16 vCPUs.", "r²SCAN+rVV10 single point, 2 runs (14 atoms, 5×5×5 k-mesh, spin-polarised, light settings): 31 to 59 s each on 16 vCPUs (AMD EPYC).", "r²SCAN+rVV10 single point with band energies, 3 runs (14 atoms, 7×7×7 k-mesh, spin-polarised): from 37 s (bands at 9 k-points) to 44 s (bands at 39 k-points) on 16 vCPUs, summing to 2.0 min.", "r²SCAN+rVV10 single point with density of states (14 atoms, 4×4×4 k-mesh, 8×8×8 k-mesh for the density of states, spin-polarised): 19 s on 16 vCPUs (AMD EPYC).", "r²SCAN+rVV10+SOC single point with density of states (14 atoms, 4×4×4 k-mesh, 8×8×8 k-mesh for the density of states): 6.3 min on 16 vCPUs (AMD EPYC).", "Together these used 3.8 vCPU-hours."]}}